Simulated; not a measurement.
{"material": "amorphous SiO₂/largely crystalline HfO₂ with an oxide layer of 75% Te and 25% Sr", "family": "dipole layers between amorphous silica and largely crystalline hafnia", "design": {"dopant": "Sr", "codopant": "Te", "share": 75}, "added_cations_1e14_per_cm2": {"Sr": 1.81, "Te": 5.44}, "method": "Learned potentials made this structure. NEP89 quenched the two films, and PET-MAD relaxed them, and then, with every mass set to 25 u, melted the middle of the stack at 5000 K, held it at 3200 K for 4.5 ps, cooled it to 1400 K in 9 ps and then to 100 K, and relaxed it. r²SCAN at 500 eV (PAW, Γ point, dipole correction) then relaxed it for up to 12 steps, towards 0.12 eV/Å. Atoms tagged 0 stayed where the potentials put them, and those tagged 2 moved as one body. The undoped stacks' and crystalline oxides' values were calculated beforehand in the DFT code, with the same PAW files. A threshold shift is the vacuum step of a blank, which is the same stack with a layer of HfO₂, less this stack's.", "check_against_measurements": "This method missed its check: for six elements, differences between mean shifts were 0.32 V off, where 0.25 was allowed and predicting no change gives 0.44. That supports a large change's direction, and not its size. The other quantities are unchecked. Measured with Sr alone, in other stacks: the most negative of five caps of unknown dose (Kirsch et al., Applied Physics Letters, 2008), whose shifts were 0.25 to 0.6 V in size (Sivasubramani et al., VLSI Symposium 2007). No measured shift was compared for Te.", "limits": "There is no silicon channel, gate metal or fixed charge, and the layer was put at the interface by hand. The potentials have no explicit long-range electrostatics. PET-MAD's energies favour large dipoles more than r²SCAN's do, so it probably exaggerates differences between layers. The slab's free faces can set its gap. The melt's height is fixed by an assumed volume for each oxide, which the added thickness mostly repeats.", "note": "This is one small glass. Its step scatters from glass to glass by 0.6 to 1.2 V, depending on the layer, so only the mean of many is a prediction. A state's shares are as the DFT code divides it among the atoms, and another division would give other shares.", "zero_of_the_shifts": "The blank only adds HfO₂ to HfO₂, which should shift nothing, yet its vacuum step lies 0.26 ± 0.05 V from that of the stack with no layer, for an unknown cause. So the zero of these shifts is unsure by about that much, and those from the blank were mostly more negative than the measured ones.", "threshold_shift_of_all_cells_V": {"mean": -0.873, "standard_error": 0.079, "cells": 127, "mean_from_the_stack_with_no_layer": -0.61}, "r2SCAN": {"vacuum_step_hafnia_less_silica_eV": -0.83, "slab_gap_eV": 2.959, "highest_filled_state_shares": {"O": 0.8, "Si": 0.03, "Hf": 0.02, "Te": 0.15, "Sr": 0.0}, "lowest_empty_state_shares": {"O": 0.42, "Si": 0.03, "Hf": 0.01, "Te": 0.54, "Sr": 0.0}, "threshold_shift_V": -0.446, "largest_force_left_eV_per_angstrom": 0.117, "dopants": {"Sr": {"effective_coordination_number": 6.43, "oxygen_bond_angstrom": 2.612, "share_of_its_oxygens_on_Si": 0.2, "share_of_its_oxygens_on_Hf": 0.73}, "Te": {"effective_coordination_number": 3.12, "oxygen_bond_angstrom": 1.902, "share_of_its_oxygens_on_Si": 0.37, "share_of_its_oxygens_on_Hf": 0.47}}, "Si_O_Si_bridges": 42, "oxygens_on_one_Si": 12, "O_O_bonds": 0}, "structure_from_the_learned_potentials": {"cell_angstrom": [10.5, 10.5, 30.0], "elements": "O O O O O O Si O Si Si Si O O O O O Si Si Si O O O O O O Si Si Si O O O Si O O O O Si O O O O Si O O O O Si Si O O Si Si O O Si O O O O O Si Si Si Si O O O Si O O O Si O O Hf O O Hf Hf Hf O O O Hf O O O O Hf O O O Hf O O Hf O O O O Hf O Hf O O Hf O O O O O O Hf Hf Hf O Hf Hf O O O Hf Hf O Hf O O O Hf O Hf O O O O O O O O Hf Hf O O Hf O O O O Te O Te Sr O O O Te O Te O O O Sr O O Te Te", "tags": "0100011001001011101011011001110111101000011011110111000011000001101010102222111211211221221221212221112212222111221111111222111212112121212222111111111111111111111111", "positions_angstrom": [[2.609, 7.785, 8.306], [9.879, 3.396, 12.394], [5.663, 5.964, 8.523], [4.306, 8.141, 6.358], [8.296, 1.01, 6.194], [9.872, 4.508, 17.839], [9.344, 10.388, 11.85], [8.242, 5.737, 7.518], [5.286, 4.387, 8.457], [8.765, 2.827, 11.36], [10.488, 8.053, 6.472], [6.395, 3.799, 7.447], [8.648, 4.663, 14.452], [2.153, 3.563, 5.738], [5.323, 3.843, 9.971], [1.577, 9.938, 8.961], [9.84, 3.762, 13.987], [8.825, 5.439, 6.031], [1.309, 8.332, 9.025], [3.838, 4.085, 7.795], [4.143, 1.286, 9.787], [1.121, 7.593, 10.445], [0.274, 1.742, 6.028], [7.379, 3.616, 11.571], [1.615, 6.931, 14.972], [6.728, 1.001, 6.524], [0.624, 3.317, 6.272], [2.011, 7.452, 16.512], [7.754, 7.092, 9.774], [8.469, 1.252, 11.647], [6.477, 1.127, 8.152], [5.426, 0.439, 9.179], [0.574, 2.204, 20.579], [5.967, 0.12, 10.713], [5.092, 2.297, 12.09], [6.797, 8.0, 7.542], [0.36, 3.496, 9.401], [1.538, 8.068, 5.954], [9.853, 0.628, 8.222], [2.889, 5.972, 6.282], [6.051, 10.086, 6.101], [0.584, 6.207, 11.094], [1.124, 2.066, 9.696], [4.785, 4.361, 5.378], [4.239, 1.142, 16.977], [0.801, 4.872, 10.174], [4.653, 0.936, 11.327], [0.514, 0.586, 9.369], [9.567, 6.902, 5.734], [9.322, 3.176, 9.872], [9.783, 0.668, 14.684], [8.228, 7.414, 11.289], [9.976, 4.324, 5.702], [4.895, 9.647, 8.422], [7.15, 6.618, 8.335], [6.222, 2.207, 5.541], [10.204, 0.024, 13.227], [9.54, 6.47, 11.534], [7.487, 4.775, 5.268], [0.604, 3.731, 7.826], [3.409, 4.463, 6.261], [5.507, 8.925, 7.104], [6.265, 3.812, 5.827], [5.781, 3.643, 11.499], [5.247, 4.811, 12.496], [0.049, 7.833, 8.123], [9.968, 2.304, 14.772], [2.859, 7.511, 6.722], [8.55, 8.973, 11.672], [9.984, 9.557, 6.123], [6.555, 10.441, 16.607], [9.77, 0.587, 6.615], [8.825, 3.592, 22.717], [1.832, 8.842, 22.724], [7.075, 10.256, 23.203], [3.575, 1.196, 24.732], [0.403, 10.13, 21.125], [6.214, 1.405, 17.995], [1.766, 3.755, 20.62], [5.327, 2.343, 24.305], [8.666, 6.763, 19.248], [6.8, 4.739, 20.952], [3.58, 8.888, 24.683], [6.705, 6.041, 19.449], [3.262, 2.255, 20.269], [1.828, 6.121, 22.915], [7.078, 6.447, 24.727], [1.738, 9.376, 19.02], [7.077, 5.006, 23.201], [1.828, 3.593, 22.72], [5.23, 10.031, 18.756], [5.33, 3.59, 22.718], [3.576, 10.255, 23.206], [9.155, 9.814, 19.047], [8.827, 8.84, 22.721], [4.638, 9.42, 16.865], [0.078, 6.447, 24.729], [5.326, 0.869, 22.917], [7.077, 1.198, 24.727], [8.922, 8.719, 16.637], [0.056, 6.016, 19.185], [3.388, 3.689, 15.83], [8.826, 2.344, 24.302], [3.578, 3.638, 24.677], [2.055, 6.721, 19.788], [1.829, 7.592, 24.307], [1.827, 0.87, 22.916], [0.076, 1.198, 24.73], [3.579, 6.445, 24.728], [1.876, 4.46, 18.718], [0.138, 4.934, 20.915], [3.544, 4.816, 21.077], [0.077, 10.257, 23.205], [3.577, 5.006, 23.201], [8.698, 8.561, 20.521], [7.131, 10.095, 21.074], [5.094, 3.411, 20.626], [3.518, 5.77, 18.821], [10.433, 10.414, 10.694], [6.158, 1.942, 19.91], [4.867, 7.246, 19.416], [5.328, 7.593, 24.303], [1.827, 2.343, 24.305], [0.076, 8.888, 24.68], [5.4, 9.052, 20.501], [3.467, 9.793, 21.038], [7.205, 5.279, 17.608], [8.827, 0.867, 22.915], [1.711, 8.409, 20.738], [5.325, 8.841, 22.718], [0.1, 9.675, 17.668], [8.072, 2.316, 18.116], [5.328, 6.118, 22.912], [6.006, 2.897, 16.641], [7.075, 8.889, 24.677], [2.656, 8.941, 16.374], [7.077, 3.64, 24.679], [0.22, 0.091, 15.841], [0.074, 3.64, 24.676], [0.077, 5.008, 23.202], [8.828, 7.593, 24.306], [8.828, 6.12, 22.915], [10.426, 7.558, 20.732], [1.808, 0.769, 19.979], [8.221, 0.344, 14.818], [1.517, 6.055, 12.416], [5.105, 4.557, 18.975], [0.686, 7.497, 17.463], [2.934, 10.089, 13.995], [6.898, 7.651, 20.72], [2.337, 5.466, 14.011], [8.713, 1.8, 20.47], [3.18, 6.467, 17.012], [3.642, 0.088, 12.238], [0.837, 4.344, 14.464], [6.002, 6.164, 13.673], [6.969, 7.022, 12.26], [4.551, 2.296, 15.424], [5.957, 8.025, 16.499], [4.392, 7.026, 13.691], [0.903, 1.023, 18.232], [1.252, 2.829, 16.721], [2.655, 1.325, 14.64], [4.623, 9.934, 14.796], [7.48, 9.094, 15.561], [8.254, 3.909, 16.926]]}, "structure_after_r2SCAN": {"cell_angstrom": [10.5, 10.5, 30.0], "elements": "O O O O O O Si O Si Si Si O O O O O Si Si Si O O O O O O Si Si Si O O O Si O O O O Si O O O O Si O O O O Si Si O O Si Si O O Si O O O O O Si Si Si Si O O O Si O O O Si O O Hf O O Hf Hf Hf O O O Hf O O O O Hf O O O Hf O O Hf O O O O Hf O Hf O O Hf O O O O O O Hf Hf Hf O Hf Hf O O O Hf Hf O Hf O O O Hf O Hf O O O O O O O O Hf Hf O O Hf O O O O Te O Te Sr O O O Te O Te O O O Sr O O Te Te", "tags": "0100011001001011101011011001110111101000011011110111000011000001101010102222111211211221221221212221112212222111221111111222111212112121212222111111111111111111111111", "positions_angstrom": [[2.609, 7.785, 8.306], [9.799, 3.319, 12.37], [5.663, 5.964, 8.523], [4.306, 8.141, 6.358], [8.296, 1.01, 6.194], [9.549, 4.296, 17.841], [9.24, 10.358, 11.823], [8.242, 5.737, 7.518], [5.286, 4.387, 8.457], [8.69, 2.791, 11.316], [10.488, 8.053, 6.472], [6.395, 3.799, 7.447], [8.495, 4.633, 14.376], [2.153, 3.563, 5.738], [5.302, 3.823, 9.955], [1.558, 9.915, 9.006], [9.662, 3.69, 13.961], [8.825, 5.439, 6.031], [1.306, 8.304, 9.047], [3.838, 4.085, 7.795], [4.112, 1.288, 9.747], [1.118, 7.54, 10.453], [0.274, 1.742, 6.028], [7.314, 3.582, 11.554], [1.316, 6.81, 14.967], [6.728, 1.001, 6.524], [0.624, 3.317, 6.272], [1.695, 7.293, 16.525], [7.755, 7.075, 9.762], [8.376, 1.214, 11.557], [6.477, 1.127, 8.152], [5.412, 0.444, 9.176], [0.227, 1.978, 20.606], [5.908, 0.113, 10.717], [5.011, 2.279, 12.074], [6.797, 8.0, 7.542], [0.308, 3.474, 9.394], [1.538, 8.068, 5.954], [9.853, 0.628, 8.222], [2.889, 5.972, 6.282], [6.051, 10.086, 6.101], [0.535, 6.166, 11.101], [1.07, 2.05, 9.718], [4.785, 4.361, 5.378], [3.95, 0.987, 16.923], [0.738, 4.85, 10.157], [4.58, 0.928, 11.302], [0.484, 0.56, 9.398], [9.567, 6.902, 5.734], [9.261, 3.16, 9.832], [9.524, 0.593, 14.672], [8.175, 7.375, 11.296], [9.976, 4.324, 5.702], [4.895, 9.647, 8.422], [7.15, 6.618, 8.335], [6.222, 2.207, 5.541], [10.048, 0.005, 13.226], [9.502, 6.457, 11.541], [7.487, 4.775, 5.268], [0.604, 3.731, 7.826], [3.409, 4.463, 6.261], [5.507, 8.925, 7.104], [6.265, 3.812, 5.827], [5.717, 3.623, 11.498], [5.169, 4.786, 12.479], [0.049, 7.833, 8.123], [9.69, 2.232, 14.758], [2.859, 7.511, 6.722], [8.464, 8.94, 11.655], [9.984, 9.557, 6.123], [6.308, 10.324, 16.552], [9.77, 0.587, 6.615], [8.463, 3.356, 22.71], [1.47, 8.607, 22.716], [6.713, 10.02, 23.195], [3.213, 0.961, 24.724], [0.025, 9.888, 21.125], [5.902, 1.222, 17.98], [1.41, 3.538, 20.611], [4.965, 2.108, 24.298], [8.317, 6.585, 19.248], [6.461, 4.519, 20.957], [3.218, 8.652, 24.675], [6.36, 5.837, 19.469], [2.917, 2.044, 20.272], [1.466, 5.885, 22.907], [6.716, 6.211, 24.719], [1.371, 9.176, 19.032], [6.715, 4.77, 23.194], [1.466, 3.357, 22.712], [4.93, 9.836, 18.705], [4.968, 3.354, 22.711], [3.214, 10.02, 23.198], [8.824, 9.611, 19.025], [8.465, 8.604, 22.713], [4.343, 9.262, 16.802], [-0.284, 6.211, 24.721], [4.964, 0.633, 22.909], [6.715, 0.962, 24.72], [8.631, 8.6, 16.563], [-0.297, 5.819, 19.184], [3.122, 3.536, 15.855], [8.464, 2.108, 24.295], [3.216, 3.402, 24.669], [1.694, 6.515, 19.757], [1.467, 7.356, 24.299], [1.465, 0.634, 22.908], [-0.286, 0.962, 24.722], [3.217, 6.209, 24.72], [1.549, 4.238, 18.714], [-0.224, 4.706, 20.889], [3.183, 4.606, 21.063], [-0.285, 10.021, 23.198], [3.215, 4.77, 23.193], [8.364, 8.368, 20.509], [6.774, 9.896, 21.058], [4.733, 3.198, 20.62], [3.172, 5.56, 18.819], [10.376, 10.377, 10.704], [5.814, 1.75, 19.892], [4.515, 7.048, 19.411], [4.966, 7.357, 24.295], [1.465, 2.107, 24.297], [-0.286, 8.653, 24.673], [5.057, 8.853, 20.477], [3.112, 9.584, 21.026], [6.904, 5.044, 17.659], [8.465, 0.632, 22.907], [1.348, 8.191, 20.732], [4.963, 8.605, 22.71], [-0.233, 9.507, 17.652], [7.756, 2.169, 18.11], [4.966, 5.882, 22.905], [5.701, 2.751, 16.642], [6.713, 8.653, 24.67], [2.373, 8.767, 16.409], [6.715, 3.404, 24.671], [-0.074, 0.03, 15.864], [-0.288, 3.404, 24.668], [-0.285, 4.772, 23.194], [8.466, 7.357, 24.298], [8.466, 5.884, 22.907], [10.074, 7.331, 20.734], [1.46, 0.554, 20.006], [7.968, 0.219, 14.72], [1.448, 5.919, 12.417], [4.763, 4.353, 18.985], [0.354, 7.334, 17.444], [2.732, 10.012, 13.855], [6.553, 7.457, 20.712], [2.134, 5.364, 14.073], [8.351, 1.692, 20.522], [2.829, 6.254, 17.0], [3.535, 0.077, 12.173], [0.691, 4.192, 14.457], [5.884, 6.158, 13.64], [6.909, 6.948, 12.222], [4.297, 2.185, 15.414], [5.688, 7.91, 16.426], [4.304, 7.039, 13.579], [0.585, 0.841, 18.256], [0.993, 2.59, 16.705], [2.389, 1.198, 14.543], [4.352, 9.827, 14.751], [7.203, 8.989, 15.493], [7.952, 3.724, 16.923]]}, "run_times": ["melt and quench of 2 cells with the learned potential PET-MAD, 64 runs (166 atoms): 2,461 to 4,590 s each on 4 vCPUs (AMD EPYC, Intel Xeon).", "r²SCAN relaxation, 128 runs (166 atoms): 135 to 1,340 s each on 16 vCPUs (AMD EPYC, Intel Xeon).", "HSE06 single point, 3 runs (166 atoms): 553 to 999 s each on 16 vCPUs (AMD EPYC, Intel Xeon)."]}